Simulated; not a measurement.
{"formula": "Y3ScO6", "space_group": "R-3", "property": "point defect", "of": {"defect": "interstitial Sc"}, "method": {"name": "HSE06 supercell at one k-point, with the atoms relaxed from where r²SCAN left them after a search in PBEsol, and corrected for its size, with r²SCAN's changes of energy in a larger supercell of 180 atoms", "program": "VASP 6.6.1, with our DFT code for the band gap and the permittivities, and pydefect 0.10.1 for the correction", "known_error": "This sort of defect wasn't checked systematically, but donors' levels deeper than 0.1 eV were 0.3 eV from measured ones on average, and anion vacancies' 0.5 eV; those tests had no larger supercell and no relaxation in the hybrid."}, "notes": ["Charges from +3 to −3 were calculated, in a supercell of 80 atoms whose images lie 11.0 Å apart. There, at one mean-value k-point, away from Γ, VASP relaxed 32 defect structures with PBEsol, and then, with r²SCAN, the best at each charge that the defect held. A relaxation stops, often at its first step in the second functional, once it is predicted to gain under 4 meV more in the first or 8 meV in the second, and that gain is counted. One that runs out of steps may have up to 50 meV left. The size correction (after Kumagai and Oba) uses a static permittivity of 12.2 to 13.6 by axis.", "Where Sc has a partly filled d or f shell, its levels are less sure, since its starting structures and spins are r²SCAN's, and a hybrid too can misplace such a shell.", "The remaining notes are on the crystal's structure and ground state.", "The gap in r²SCAN is typically 20 to 30% too narrow, by our tests."], "caution": "Some of these results are doubtful; see the notes after them.", "values": {"host_band_gap_eV": 6.19, "stable_charges": null, "transition_levels": [{"charges": "+3/+2", "above_valence_band_eV": 4.28, "below_conduction_band_eV": 1.91}, {"charges": "+2/+1", "above_valence_band_eV": null, "below_conduction_band_eV": null}, {"charges": "+1/0", "above_valence_band_eV": null, "below_conduction_band_eV": null}, {"charges": "0/-1", "above_valence_band_eV": null, "below_conduction_band_eV": null}], "capture_of_a_carrier": {"charge_before": 2, "captures": "hole", "zero_phonon_line_eV": 4.28, "relaxation_energy_eV": 1.33, "mean_phonon_energy_meV": 52, "huang_rhys_factor": 25.7, "classical_barrier_to_nonradiative_capture_eV": 1.64, "emission_peak_if_radiative_eV": 2.95, "emission_width_at_300_K_eV": 0.71}}, "structure": {"cell": {"a": 9.444, "c": 10.956}, "sites": [["Y", "18f", 0.0412, 0.267, 0.2058], ["Sc", "3a", 0, 0, 0], ["Sc", "3b", 0, 0, 0.5], ["O", "18f", 0.0278, 0.1856, 0.8797], ["O", "18f", 0.0274, 0.2092, 0.4033]], "relaxed_in": "r²SCAN", "starting_structure": "a calculated one from the Materials Cloud three-dimensional crystals database, as copied in the data set Massive Atomic Diversity"}, "ground_state": {"method": "r²SCAN", "program": "our DFT code", "energy_above_hull_meV_per_atom": 0, "magnetic_order": "none"}, "notes_on_the_results": {"notes": ["VASP then relaxed the perfect cell and eight of the defect's structures in HSE06, on the same lattice. The perfect cell's atoms moved by up to 0.01 Å, which gained 0.01 eV, and the defect's structures were given the same moves beforehand. The valence-band top is the perfect cell's highest level, moved by r²SCAN's step from its k-point to the true top. The gap of 6.19 eV is HSE06's by our DFT code on r²SCAN's structure, less the 0.03 eV by which relaxing narrowed it at the cell's k-point.", "The study in r²SCAN has these doubts. At a charge of −2, but for the move of the conduction-band bottom to HSE06's, electrons are bound hardly more deeply than in the perfect crystal, if at all, and may lie on the host. So that charge isn't counted. By this method an electron also traps itself in the perfect crystal, by 0.56 eV, so no more than the rest of its depth binds it to the defect. Whether a charge more negative than −1 is stable isn't known, since that turns on an energy that this method can't give. The hybrid started only from its structures, so a level beside a charge of −2 isn't settled here either.", "With r²SCAN, VASP also relaxed the states that are stable or nearly so in a larger supercell, of 180 atoms whose images lie 14.5 Å apart, and corrected them likewise. That changed their energies by +0.03 eV at +3, +0.06 eV at +2, +0.70 eV at +1, +0.49 eV at −1, +0.18 eV at −2 and +0.19 eV at −3. HSE06 wasn't run in that cell, and its energies at those charges are given the same changes. A still larger cell might move a level by up to as much again, either way.", "Not every state passed its checks in the larger supercell: at a charge of 0, the spin lay on other atoms there, or was shared otherwise among them. So that cell gives no settled energy at a charge of 0. Any figure for that charge is only rough, and takes its change from the nearest states that passed, as +0.59 eV at 0. That leaves the list of stable charges and the levels (+2/+1), (+1/0) and (0/−1) unsettled.", "As the Fermi level rises through the gap, the defect's charge seems to go from +3 to +2, then +1, then 0, then −1. (+3/+2) lies 4.28 eV above the valence-band top and 1.91 eV below the conduction-band bottom. (+2/+1) isn't settled, and came out 5.23 eV above the valence-band top and 0.95 eV below the conduction-band bottom. (+1/0) isn't settled, and came out 5.39 eV above the valence-band top and 0.80 eV below the conduction-band bottom. (0/−1) isn't settled, and came out 5.70 eV above the valence-band top and 0.49 eV below the conduction-band bottom.", "At a charge of +3, it has 6 O at 2.06 to 2.17 Å. At a charge of +2, with one unpaired electron and 52% of the atoms' spin on one Sc, it has 6 O at 2.05 to 2.23 Å. At a charge of +1, it has 6 O at 2.05 to 2.25 Å, and one Sc atom has moved 0.8 Å away from it. At a charge of 0, with one unpaired electron and 58% of the atoms' spin on one Sc, it has 6 O at 2.11 to 2.31 Å. At a charge of −1, with two unpaired electrons and 36% of the atoms' spin on one Sc, it has 6 O at 2.13 to 2.32 Å, and one Sc atom has moved 0.8 Å away from it.", "At a charge of −3 it can rearrange, but the best such structure that was found seems to miss being stable by 0.66 eV (which isn't settled) where it comes nearest: it has 6 O at 2.08 to 2.40 Å.", "The defect's own relaxation in HSE06 gained 0.01 eV at +3, 0.18 eV at +2, 0.02 eV at +1, 0.03 eV at 0, 0.03 eV at −1, 0.04 eV at −2 and 0.06 eV at −3. With self-interaction taken out, the study in r²SCAN traps an electron 2.43 eV from the conduction-band bottom, at a charge of +2. Methods can differ by half an eV or more on such a carrier, even on one structure.", "At a charge of +2 the defect can capture a hole from the valence-band top, which frees 4.28 eV. The atoms then move, by 2.8 amu^½ Å in mass-weighted distance, and give 1.33 eV to phonons, so the emission peaks at 2.95 eV. Of that relaxation, 0.35 eV is the correction for the cell's size, mostly for the ions' polarisation beyond it. The motion and its forces are only those within the cell. By the forces that set off that motion, the phonons' mean energy is 52 meV, and so the Huang–Rhys factor is 26. That makes the band 0.62 eV wide at half its height in the cold, and 0.71 eV at 300 K. The two states' parabolas cross 1.6 eV up, which is the classical barrier to capture without light. Any error in HSE06's gap passes into these energies. Stiff modes rule the phonons' mean energy, so the Huang–Rhys factor is a lower bound. In our one test, HSE06 put the emission of C in GaN 0.6 eV too low.", "Each charge's spin was chosen in PBEsol, at a k-point that splits degenerate levels, so a higher one may be the true one. Only its likeliest places were calculated, so a lower one may have been missed. At a charge of +1 the larger supercell changed the energy by far more than is usual, so the two cells may have relaxed to different structures, and the energies and levels there are less sure. Only the nearest neighbours are listed, so longer bonds may be left out.", "In the study in r²SCAN, the last electron at a charge of −1 is bound hardly more deeply, if at all, than one that traps itself in the perfect crystal, which gains 0.56 eV with its self-interaction avoided. So it may belong or pass to the host, and that charge may not be stable. HSE06 often makes so wide a gap too narrow, by a few tenths of an eV or, in the widest, by over 2 eV, so levels may lie further from one edge or both than is given, and one just inside the true gap may be missed."]}, "run_times": {"this_property": ["Our DFT code, r²SCAN single point (20 atoms, 54 k-points): 10 s on 4 vCPUs (Intel Xeon 6975P-C).", "Our DFT code, HSE06 single point with band energies (20 atoms, 3×3×3 k-mesh, bands at 6 k-points): 87 s on 16 vCPUs (AMD EPYC).", "Our DFT code, r²SCAN single point with band energies (20 atoms, 81 k-points, bands at 4 k-points): 8 s on 4 vCPUs (AMD EPYC 9R45).", "Our DFT code, r²SCAN DFPT Γ-point phonons, permittivity and Born charges with their ground state (20 atoms, 54 k-points, further k-points of its own for the field's response): 1.7 min on 16 vCPUs (Intel Xeon).", "pydefect, finite-size charge corrections, 59 runs: 2 to 4 s each on 4 vCPUs (AMD EPYC), summing to 2.5 min.", "Its runs, timed or not, include those on the perfect crystal, and the semilocal search for the defect's structures."]}}